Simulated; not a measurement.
{"formula": "C14H34CuN4O18S2", "space_group": "P-1", "property": "effective masses", "method": {"name": "r²SCAN+rVV10 without spin–orbit coupling or phonons, as the bare bands' conductivity masses, averaged over each edge's carriers at 300 K", "program": "The DFT code and BoltzTraP2 26.3.1"}, "notes": ["A carrier's mass is the harmonic mean over directions.", "The distance to the next band is the least at one k-point, among the states within 0.1 eV of the edge.", "A density-of-states mass is that of one band with both spins which would hold as many carriers.", "The moments are held in their order, which a real crystal may have lost at 300 K. Another order, even of nearly the same energy, can halve or double a heavy mass.", "Values are capped at 50 mₑ. A heavier mass is only rough, and the interpolation's noise can make it far too light.", "Coordinates of k are in the reciprocal axes of the conventional cell.", "The remaining notes are on the crystal's structure and ground state.", "r²SCAN binds monovalent Cu in oxides too weakly against divalent Cu and the metal, by about 0.1 eV for each Cu atom in our test against measurement. So it makes Cu₂O unstable against CuO and Cu, though the real one is stable.", "Without a U, the gap in r²SCAN+rVV10 of a compound with moments on an open d shell can be several times too narrow.", "r²SCAN+rVV10 can choose the wrong magnetic order, or give one to a crystal that really has none."], "caution": "Some of these results are doubtful; see the notes after them.", "structure": {"cell": {"a": 6.647, "b": 8.076, "c": 12.057, "alpha": 84.6, "beta": 80.49, "gamma": 86.82}, "sites": [["N", "2i", 0.2599, 0.8743, 0.6757], ["N", "2i", 0.3211, 0.8048, 0.5028], ["H", "2i", -0.0129, 0.5551, 0.8341], ["H", "2i", 0.0316, 0.6952, 0.9773], ["H", "2i", 0.0692, 0.7098, 0.1034], ["H", "2i", 0.0954, 0.42, 0.5594], ["H", "2i", 0.1365, 0.2124, 0.7196], ["H", "2i", 0.1586, 0.3428, 0.3636], ["H", "2i", 0.2142, 0.5364, 0.8534], ["H", "2i", 0.2225, 0.9499, 0.1537], ["H", "2i", 0.2149, 0.1392, 0.1101], ["H", "2i", 0.252, 0.8697, 0.7619], ["H", "2i", 0.2641, 0.0514, 0.3203], ["H", "2i", 0.3636, 0.6255, 0.64], ["H", "2i", 0.3583, 0.729, 0.4364], ["H", "2i", 0.3988, 0.0481, 0.8601], ["H", "2i", 0.4131, 0.8669, 0.9162], ["H", "2i", 0.4024, 0.329, 0.9846], ["H", "2i", 0.4313, 0.3778, 0.1017], ["Cu", "1a", 0, 0, 0], ["C", "2i", 0.1423, 0.2927, 0.5431], ["C", "2i", 0.1647, 0.178, 0.6336], ["C", "2i", 0.1773, 0.2481, 0.4315], ["C", "2i", 0.2252, 0.0168, 0.6079], ["C", "2i", 0.2376, 0.087, 0.406], ["C", "2i", 0.2624, 0.972, 0.4965], ["C", "2i", 0.3183, 0.7506, 0.6106], ["O", "2i", -0.0092, 0.7597, 0.0451], ["O", "2i", 0.0949, 0.6134, 0.8579], ["O", "2i", 0.1286, 0.0416, 0.1312], ["O", "2i", 0.1729, 0.596, 0.2092], ["O", "2i", 0.3168, 0.9513, 0.8882], ["O", "2i", 0.4023, 0.8202, 0.1998], ["O", "2i", 0.3953, 0.2838, 0.0635], ["O", "2i", 0.4122, 0.5879, 0.3424], ["O", "2i", 0.4656, 0.4519, 0.8537], ["S", "2i", 0.3793, 0.6381, 0.2262]], "relaxed_in": "r²SCAN+rVV10", "starting_structure": "a measured one from the Crystallography Open Database"}, "values": {"electron_mass_mₑ": "over 50", "electron_masses_by_direction_mₑ": {"at 5° from c": "over 50", "at 2° from b": "over 50", "at 2° from the normal to the bc plane": "over 50"}, "electron_density_of_states_mass_mₑ": 15, "effective_density_of_conduction_states_at_300_K_per_cm3": 1.5e+21, "conduction_bottom_at": "zone-boundary point k = (0.5, 0, 0)", "distance_to_the_next_conduction_band_of_its_spin_eV": 1.75, "distance_to_the_conduction_bottom_of_the_other_spin_eV": 1.75, "hole_mass_mₑ": "over 50", "hole_masses_by_direction_mₑ": {"along a": "over 50", "at 16° from c": "over 50", "at 14° from the normal to the ac plane": "over 50"}, "hole_density_of_states_mass_mₑ": 12, "effective_density_of_valence_states_at_300_K_per_cm3": 1e+21, "valence_top_at": "Γ", "distance_to_the_next_valence_band_of_its_spin_eV": 0.59, "distance_to_the_valence_top_of_the_other_spin_eV": 0.59}, "ground_state": {"method": "r²SCAN+rVV10", "program": "dft", "energy_above_hull_meV_per_atom": 115, "magnetic_order": "ferromagnetic", "kind_of_order_is_decided_in_this_method": false}, "notes_on_the_results": {"notes": ["The conduction band comes within 0.02 eV of its bottom at Γ too.", "Electrons, whose edge lies at the zone-boundary point k = (0.5, 0, 0): 8000 mₑ at 5° from c, 14000 at 2° from b and 61000 at 2° from the normal to the bc plane, with a harmonic mean of 14000. Their band comes within 0.02 eV of that edge at Γ, where the gap counts as direct. Their density-of-states mass, that of one band with both spins which would hold as many carriers as all their valleys do, is 15.2 mₑ. At the edge's own wavevector, the next band of its spin lies 1.89 eV higher. Among the states within 0.1 eV of the edge, that vertical distance falls to about 1.75 eV. The other spin's edge lies about 1.75 eV higher.", "Holes, whose edge lies at Γ: 79 mₑ along a, 7700 at 16° from c and 9300 at 14° from the normal to the ac plane, with a harmonic mean of 230. Their density-of-states mass, that of one band with both spins which would hold as many carriers as all their valleys do, is 11.9 mₑ. At the edge's own wavevector, the next band of its spin lies 0.61 eV lower. Among the states within 0.1 eV of the edge, that vertical distance falls to about 0.59 eV. The other spin's edge lies about 0.59 eV lower.", "HSE06 puts the conduction bottom near k = (0.17, 0, 0.5), so the electrons' masses may differ from these.", "HSE06 puts the valence top near k = (0.17, 0, 0.5), so the holes' masses may differ from these.", "The gap of these bands, 1.55 eV, is well under HSE06's, 3.80, but HSE06 can overstate the gaps of such compounds, so either may be the nearer.", "The remaining notes are on the crystal's structure and ground state.", "Its volume ends 6% smaller than in the measured structure from which it began. The calculation leaves out thermal and zero-point expansion.", "The magnetic order is undecided, since the lowest states are too close to rank with confidence."], "on_the_method": {"known_error": "We have no test on magnets or on crystals of molecules or on bands as narrow as its electrons' and holes', whose masses depend strongly on the functional, and whose real carriers often hop as small polarons."}}, "run_times": {"this_property": ["r²SCAN+rVV10 single point with band energies, 5 runs (73 atoms, 72 k-points, spin-polarised): from 50 s (bands at 46 k-points) to 10 min (bands at 320 k-points) on 16 vCPUs, summing to 18 min.", "BoltzTraP2, band interpolation and Boltzmann transport (73 atoms, 2 bands, 46 irreducible k-points): 2 s on 4 vCPUs (AMD EPYC).", "Together these used 4.7 vCPU-hours."]}}